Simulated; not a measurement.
{"material": "amorphous SiO₂/largely crystalline HfO₂ with an oxide layer of 75% Tl and 25% Sc", "family": "dipole layers between amorphous silica and largely crystalline hafnia", "design": {"dopant": "Sc", "codopant": "Tl", "share": 75}, "added_cations_1e14_per_cm2": {"Sc": 1.81, "Tl": 5.44}, "method": "Learned potentials made this structure. NEP89 quenched the two films, and PET-MAD relaxed them, and then, with every mass set to 25 u, melted the middle of the stack at 5000 K, held it at 3200 K for 4.5 ps, cooled it to 1400 K in 9 ps and then to 100 K, and relaxed it. r²SCAN at 500 eV (PAW, Γ point, dipole correction) then relaxed it for up to 12 steps, towards 0.12 eV/Å. Atoms tagged 0 stayed where the potentials put them, and those tagged 2 moved as one body. The undoped stacks' and crystalline oxides' values were calculated beforehand in the DFT code, with the same PAW files. A threshold shift is the vacuum step of a blank, which is the same stack with a layer of HfO₂, less this stack's.", "check_against_measurements": "This method missed its check: for six elements, differences between mean shifts were 0.32 V off, where 0.25 was allowed and predicting no change gives 0.44. That supports a large change's direction, and not its size. The other quantities are unchecked. Measured with Sc alone, in other stacks: −0.05 V for a whole film of its oxide, with fixed charge taken out (Adachi et al., ECS Transactions 11(4), 157, 2007). No measured shift was compared for Tl.", "limits": "There is no silicon channel, gate metal or fixed charge, and the layer was put at the interface by hand. The potentials have no explicit long-range electrostatics. PET-MAD's energies favour large dipoles more than r²SCAN's do, so it probably exaggerates differences between layers. The slab's free faces can set its gap. The melt's height is fixed by an assumed volume for each oxide, which the added thickness mostly repeats.", "note": "This is one small glass. Its step scatters from glass to glass by 0.6 to 1.2 V, depending on the layer, so only the mean of many is a prediction. A state's shares are as the DFT code divides it among the atoms, and another division would give other shares.", "zero_of_the_shifts": "The blank only adds HfO₂ to HfO₂, which should shift nothing, yet its vacuum step lies 0.26 ± 0.05 V from that of the stack with no layer, for an unknown cause. So the zero of these shifts is unsure by about that much, and those from the blank were mostly more negative than the measured ones.", "threshold_shift_of_all_cells_V": {"mean": -1.043, "standard_error": 0.072, "cells": 125, "mean_from_the_stack_with_no_layer": -0.776}, "r2SCAN": {"vacuum_step_hafnia_less_silica_eV": -1.343, "slab_gap_eV": 3.285, "highest_filled_state_shares": {"O": 0.63, "Si": 0.03, "Hf": 0.0, "Tl": 0.34, "Sc": 0.0}, "lowest_empty_state_shares": {"O": 0.34, "Si": 0.01, "Hf": 0.06, "Tl": 0.58, "Sc": 0.01}, "threshold_shift_V": -0.228, "largest_force_left_eV_per_angstrom": 0.059, "dopants": {"Sc": {"effective_coordination_number": 4.53, "oxygen_bond_angstrom": 2.057, "share_of_its_oxygens_on_Si": 0.5, "share_of_its_oxygens_on_Hf": 0.7}, "Tl": {"effective_coordination_number": 3.75, "oxygen_bond_angstrom": 2.648, "share_of_its_oxygens_on_Si": 0.53, "share_of_its_oxygens_on_Hf": 0.63}}, "Si_O_Si_bridges": 43, "oxygens_on_one_Si": 10, "O_O_bonds": 0}, "structure_from_the_learned_potentials": {"cell_angstrom": [10.5, 10.5, 29.0], "elements": "O Si Si O O Si Si O O Si O O O O O O Si Si O O O O O Si O O O O O Si O O Si Si Si O O O O O Si O Si O O Si O Si O O O O O O Si Si Si O Si O Si O O O O O Si Si Si O O O O O O O Hf O O Hf Hf O Hf O Hf O O Hf O O O Hf O O Hf O Hf O O Hf O O O O Hf O O O Hf Hf O O O Hf O Hf O Hf O O O Hf O Hf O Hf O O O Hf O O Hf O O Hf O Hf O O O Hf O O O Tl Tl O O Tl Sc O O Tl Tl Sc Tl O", "tags": "01110110100100100000110011110000010110001101001101000110001101001101100012212112121121211212222111121122221221122221211121122112121112212211212211111111111111", "positions_angstrom": [[3.617, 1.126, 7.399], [0.121, 2.813, 11.078], [7.722, 10.227, 11.396], [8.046, 0.766, 10.211], [2.63, 7.328, 5.572], [7.041, 5.599, 11.46], [3.004, 1.832, 11.414], [6.095, 4.151, 5.809], [7.798, 6.574, 12.512], [1.507, 3.139, 6.195], [9.418, 0.23, 6.026], [1.93, 8.179, 10.012], [2.141, 4.634, 5.956], [0.182, 6.115, 6.018], [6.09, 2.878, 10.215], [10.441, 2.784, 5.863], [6.279, 2.517, 6.0], [1.749, 6.162, 6.348], [7.219, 9.412, 6.878], [8.988, 1.961, 7.949], [3.423, 0.347, 11.941], [6.457, 2.026, 12.949], [2.459, 2.173, 5.298], [8.832, 9.543, 6.979], [6.28, 4.453, 12.301], [4.457, 8.429, 11.206], [10.002, 6.666, 11.066], [9.623, 2.058, 15.364], [9.32, 8.074, 6.583], [2.61, 7.685, 8.668], [4.846, 8.746, 6.339], [6.202, 2.205, 7.598], [6.778, 5.261, 6.8], [9.036, 7.576, 12.032], [9.443, 6.507, 6.954], [10.466, 1.548, 10.045], [6.098, 10.312, 11.403], [1.699, 2.822, 7.79], [9.465, 6.393, 8.586], [7.808, 2.2, 5.548], [1.022, 8.984, 16.565], [5.893, 6.378, 10.67], [3.26, 8.761, 6.116], [0.089, 4.237, 10.192], [5.09, 1.649, 5.283], [9.194, 1.832, 6.324], [2.932, 1.586, 9.841], [4.705, 9.816, 12.045], [9.324, 9.931, 8.477], [8.128, 5.003, 10.434], [3.969, 6.852, 8.982], [2.619, 8.9, 7.593], [6.53, 4.688, 8.3], [8.438, 0.14, 12.783], [5.779, 2.973, 11.817], [3.077, 2.262, 8.426], [6.088, 8.315, 7.245], [6.265, 6.781, 6.755], [9.592, 5.526, 9.97], [1.589, 2.522, 11.814], [3.602, 1.123, 5.768], [4.154, 2.855, 11.941], [8.343, 5.433, 6.455], [1.749, 6.509, 7.956], [8.266, 8.708, 11.13], [5.066, 7.495, 15.443], [5.746, 3.326, 8.676], [9.252, 0.917, 9.16], [5.081, 7.546, 9.953], [5.972, 8.356, 8.878], [3.092, 10.142, 5.265], [4.138, 3.494, 8.526], [5.409, 2.571, 18.23], [0.144, 7.954, 21.711], [0.193, 9.705, 23.666], [4.728, 2.714, 15.144], [1.559, 9.704, 22.191], [1.891, 8.481, 15.295], [0.034, 1.092, 18.043], [6.808, 2.697, 22.21], [9.636, 1.374, 19.75], [5.396, 0.952, 21.721], [4.262, 3.428, 16.906], [4.83, 0.026, 16.313], [9.4, 4.448, 23.302], [1.407, 9.798, 20.02], [8.252, 9.701, 23.731], [10.368, 4.725, 19.61], [6.069, 4.878, 17.472], [7.919, 4.447, 21.923], [6.66, 6.147, 20.016], [6.808, 6.198, 22.209], [2.994, 9.702, 23.726], [8.254, 6.201, 23.731], [1.559, 2.703, 22.188], [3.994, 0.573, 19.274], [7.649, 7.934, 19.508], [2.639, 2.424, 17.359], [7.412, 0.811, 15.328], [6.811, 9.699, 22.205], [7.938, 0.957, 18.429], [3.763, 7.618, 17.854], [5.438, 2.697, 23.682], [5.392, 4.446, 21.723], [1.558, 6.204, 22.191], [2.674, 7.954, 21.907], [0.889, 7.709, 17.646], [7.922, 7.949, 21.918], [9.398, 7.95, 23.301], [5.778, 4.359, 19.485], [0.802, 4.868, 17.85], [5.394, 7.942, 21.722], [8.252, 2.697, 23.735], [9.4, 0.95, 23.3], [5.438, 6.195, 23.682], [5.529, 0.941, 14.767], [0.142, 4.452, 21.71], [2.178, 1.019, 18.728], [6.654, 9.62, 20.073], [9.349, 6.494, 19.415], [0.195, 2.703, 23.667], [2.514, 5.979, 18.175], [6.646, 2.68, 20.228], [4.141, 4.451, 23.303], [5.437, 9.699, 23.672], [5.426, 6.724, 17.169], [1.456, 6.275, 20.016], [2.676, 0.951, 21.905], [9.242, 9.209, 19.462], [4.141, 7.95, 23.303], [3.488, 5.296, 16.508], [10.025, 9.539, 16.231], [5.892, 0.957, 19.448], [2.672, 4.456, 21.907], [0.194, 6.201, 23.668], [8.997, 0.732, 16.703], [0.147, 0.957, 21.709], [4.142, 0.95, 23.302], [9.124, 3.233, 19.524], [1.173, 2.448, 19.995], [7.925, 0.949, 21.915], [0.369, 8.145, 19.627], [2.995, 2.702, 23.718], [2.995, 6.204, 23.723], [3.88, 4.837, 19.074], [7.528, 8.494, 14.724], [1.164, 3.333, 15.397], [2.072, 10.03, 17.236], [4.915, 9.785, 13.654], [1.955, 6.858, 11.799], [8.479, 1.894, 13.632], [9.857, 8.047, 13.29], [7.047, 7.777, 17.656], [9.472, 6.175, 16.538], [4.114, 5.587, 13.97], [3.725, 8.961, 16.133], [0.706, 9.972, 13.369], [9.551, 2.855, 12.271]]}, "structure_after_r2SCAN": {"cell_angstrom": [10.5, 10.5, 29.0], "elements": "O Si Si O O Si Si O O Si O O O O O O Si Si O O O O O Si O O O O O Si O O Si Si Si O O O O O Si O Si O O Si O Si O O O O O O Si Si Si O Si O Si O O O O O Si Si Si O O O O O O O Hf O O Hf Hf O Hf O Hf O O Hf O O O Hf O O Hf O Hf O O Hf O O O O Hf O O O Hf Hf O O O Hf O Hf O Hf O O O Hf O Hf O Hf O O O Hf O O Hf O O Hf O Hf O O O Hf O O O Tl Tl O O Tl Sc O O Tl Tl Sc Tl O", "tags": "01110110100100100000110011110000010110001101001101000110001101001101100012212112121121211212222111121122221221122221211121122112121112212211212211111111111111", "positions_angstrom": [[3.617, 1.126, 7.399], [0.079, 2.824, 11.075], [7.669, 10.243, 11.365], [7.996, 0.77, 10.172], [2.63, 7.328, 5.572], [7.025, 5.623, 11.466], [2.966, 1.863, 11.4], [6.095, 4.151, 5.809], [7.795, 6.589, 12.519], [1.507, 3.139, 6.195], [9.418, 0.23, 6.026], [1.916, 8.19, 9.999], [2.141, 4.634, 5.956], [0.182, 6.115, 6.018], [6.086, 2.886, 10.214], [10.441, 2.784, 5.863], [6.279, 2.517, 6.0], [1.749, 6.162, 6.348], [7.219, 9.412, 6.878], [8.988, 1.961, 7.949], [3.387, 0.387, 11.953], [6.39, 2.042, 12.924], [2.459, 2.173, 5.298], [8.832, 9.543, 6.979], [6.26, 4.472, 12.299], [4.428, 8.46, 11.189], [9.969, 6.688, 11.051], [9.5, 2.121, 15.334], [9.32, 8.074, 6.583], [2.61, 7.685, 8.668], [4.846, 8.746, 6.339], [6.202, 2.205, 7.598], [6.778, 5.261, 6.8], [9.003, 7.609, 12.004], [9.443, 6.507, 6.954], [10.43, 1.54, 10.065], [6.048, 10.353, 11.385], [1.699, 2.822, 7.79], [9.465, 6.393, 8.586], [7.808, 2.2, 5.548], [0.926, 9.027, 16.462], [5.871, 6.408, 10.696], [3.26, 8.761, 6.116], [0.058, 4.241, 10.188], [5.09, 1.649, 5.283], [9.194, 1.832, 6.324], [2.912, 1.581, 9.835], [4.663, 9.846, 12.027], [9.324, 9.931, 8.477], [8.102, 5.026, 10.434], [3.969, 6.852, 8.982], [2.619, 8.9, 7.593], [6.53, 4.688, 8.3], [8.385, 0.163, 12.749], [5.736, 3.008, 11.8], [3.077, 2.262, 8.426], [6.088, 8.315, 7.245], [6.265, 6.781, 6.755], [9.571, 5.534, 9.97], [1.554, 2.553, 11.796], [3.602, 1.123, 5.768], [4.111, 2.904, 11.898], [8.343, 5.433, 6.455], [1.749, 6.509, 7.956], [8.195, 8.717, 11.103], [4.977, 7.519, 15.355], [5.746, 3.326, 8.676], [9.232, 0.914, 9.158], [5.066, 7.562, 9.952], [5.972, 8.356, 8.878], [3.092, 10.142, 5.265], [4.138, 3.494, 8.526], [5.249, 2.628, 18.156], [0.001, 8.01, 21.61], [0.05, 9.761, 23.564], [4.613, 2.754, 15.07], [1.416, 9.76, 22.089], [1.796, 8.515, 15.197], [-0.089, 1.12, 17.974], [6.665, 2.753, 22.108], [9.494, 1.435, 19.664], [5.254, 1.008, 21.619], [4.125, 3.48, 16.817], [4.737, 0.067, 16.267], [9.256, 4.504, 23.2], [1.261, 9.848, 19.917], [8.109, 9.757, 23.63], [10.255, 4.764, 19.506], [5.938, 4.91, 17.365], [7.776, 4.503, 21.821], [6.53, 6.196, 19.914], [6.665, 6.254, 22.108], [2.852, 9.758, 23.624], [8.11, 6.257, 23.63], [1.416, 2.759, 22.087], [3.858, 0.615, 19.17], [7.512, 7.985, 19.416], [2.501, 2.472, 17.255], [7.309, 0.817, 15.277], [6.668, 9.755, 22.103], [7.808, 1.014, 18.347], [3.643, 7.692, 17.74], [5.295, 2.753, 23.58], [5.249, 4.502, 21.621], [1.415, 6.26, 22.089], [2.531, 8.01, 21.805], [0.788, 7.764, 17.554], [7.779, 8.005, 21.816], [9.255, 8.006, 23.199], [5.644, 4.402, 19.384], [0.686, 4.919, 17.743], [5.25, 7.998, 21.621], [8.109, 2.753, 23.633], [9.257, 1.006, 23.198], [5.296, 6.251, 23.58], [5.433, 0.984, 14.73], [-0.001, 4.508, 21.608], [2.045, 1.064, 18.631], [6.526, 9.67, 19.978], [9.224, 6.537, 19.308], [0.052, 2.759, 23.565], [2.378, 6.055, 18.063], [6.518, 2.732, 20.129], [3.998, 4.507, 23.202], [5.294, 9.755, 23.571], [5.291, 6.76, 17.087], [1.331, 6.323, 19.917], [2.533, 1.007, 21.803], [9.108, 9.246, 19.329], [3.998, 8.006, 23.202], [3.357, 5.359, 16.41], [9.929, 9.583, 16.124], [5.755, 1.007, 19.354], [2.529, 4.512, 21.806], [0.051, 6.257, 23.566], [8.891, 0.765, 16.644], [0.004, 1.013, 21.608], [3.999, 1.006, 23.2], [8.995, 3.294, 19.412], [1.038, 2.514, 19.902], [7.782, 1.005, 21.813], [0.232, 8.192, 19.528], [2.852, 2.758, 23.616], [2.852, 6.26, 23.621], [3.755, 4.921, 18.963], [7.404, 8.547, 14.665], [1.014, 3.442, 15.341], [1.966, 10.088, 17.123], [4.86, 9.795, 13.638], [1.864, 7.043, 11.894], [8.393, 1.926, 13.602], [9.859, 8.119, 13.22], [6.901, 7.837, 17.57], [9.285, 6.239, 16.486], [4.02, 5.592, 13.885], [3.627, 9.005, 16.02], [0.583, 10.116, 13.35], [9.503, 2.873, 12.261]]}, "run_times": ["melt and quench of 2 cells with the learned potential PET-MAD, 64 runs (158 atoms): 2,250 to 5,019 s each on 4 vCPUs (AMD EPYC, Intel Xeon).", "r²SCAN relaxation, 125 runs (158 atoms): 89 to 966 s each on 16 vCPUs (AMD EPYC, Intel Xeon).", "HSE06 single point, 4 runs (158 atoms): 521 to 695 s each on 16 vCPUs (AMD EPYC, Intel Xeon)."]}